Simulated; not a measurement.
{"formula": "La5Ni2In", "space_group": "I4/mcm", "property": "magnetic ground state among collinear orders", "method": {"name": "r²SCAN", "program": "dft", "known_error": "On metals of V to Ni other than oxides and halides in our tests, it told rightly whether a magnet has a net moment or is an antiferromagnet in 82 of 96, made strong magnets' net moments 14% too large on average, and gave moments to 13 of 22 that have no magnetic order. Its competing phases and elements may have used any of our builds. Put on one zero, their energies agreed within 0.13 meV per atom in nine of ten, but about one magnetic run in fifty ended in another state."}, "notes": ["The moments are spins alone, and a site's is that within a sphere whose radius is about 0.4 of its atom's shortest bond.", "A label such as La1 counts that element's sites, in the structure's order."], "caution": "Some of these results are doubtful; see the notes after them.", "values": {"magnetic_order": "ferromagnetic", "kind_of_order_is_decided_in_this_method": false, "net_moment_μB_per_formula_unit": 0.53, "magnetisation_T": 0.027, "site_moments_μB": {"La1": -0.05, "La2": 0.03, "Ni": 0.06}, "spin_polarisation_at_fermi_level_percent": -12, "list_of_orders": [{"order": "parallel spins", "energy_meV_per_magnetic_atom": 0}, {"order": "no moments", "energy_meV_per_magnetic_atom": 1.9}]}, "structure": {"cell": {"a": 8.108, "c": 13.856}, "sites": [["La", "4c", 0, 0, 0], ["La", "16l", 0.1567, 0.6567, 0.1354], ["Ni", "8h", 0.3778, 0.8778, 0], ["In", "4a", 0, 0, 0.25]], "relaxed_in": "r²SCAN", "starting_structure": "a calculated one from the Alexandria database"}, "ground_state": {"method": "r²SCAN", "program": "dft", "energy_above_hull_meV_per_atom": 38}, "notes_on_the_results": {"notes": ["By their coarse meshes of k-points, the list's energies can be several meV off.", "The polarisation is averaged over about 0.1 eV, and is negative since it favours the minority spin.", "In a separate calculation of its elastic constants at 0 K, a strain lowered the structure's energy, so it came out mechanically unstable. These values are for it undistorted.", "The magnetic order is undecided, since the lowest states are too close to rank with confidence. One of them has no moments, and the values are for another. DFT often gives a metal weak moments that the real one lacks, so this one's may not be real.", "This is the lowest state found from eight collinear starts. The list's distances and energies, per La or Ni atom, are from rougher runs with fewer k-points, on the structure relaxed from parallel spins. With the two compared states relaxed and with the full k-points, the best other state lies 1.8 meV per La or Ni atom higher."]}}